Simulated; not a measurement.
{"formula": "Na2In2SiS6", "space_group": "Cc", "property": "formation and cohesive energy", "units": {"formation energy": "eV per atom", "cohesive energy": "eV per atom"}, "notes": ["The measured volume is a single paper's, mostly at room temperature, and other papers' can differ from it by 1 or 2%.", "These energies are for 0 K, without zero-point motion, and without spin–orbit coupling unless their method names it.", "The starting structure is a measured one from the Crystallography Open Database, with 22 atoms in the primitive cell.", "A method without structure_from relaxed the crystal itself. Its time sums all of its runs on this crystal, with any search of magnetic orders. A method with structure_from starts from that ground state, whose runs its time leaves out, and so does one with relaxed_again_from, which then relaxes the crystal by its own method. Runs on elements and free atoms, which many crystals share, are mostly left out too. Machines differ, so like runs' times can differ severalfold. K-points are counted before symmetry."], "calculated": {"the local density approximation": [{"method": "LDA", "program": "our DFT code", "notes": ["Its PAW files were made for PBE, and in tests two programs' LDA formation energies typically differed by 0.01 eV per atom, and by 0.02 in oxides."], "values": {"formation energy": -0.863}, "volume_above_measured_percent": -4.0, "vCPU_hours": 0.37, "longest_run": "Our DFT code, LDA single point (22 atoms, 72 k-points): 48 s on 4 vCPUs (AMD EPYC)"}], "GGAs": [{"method": "BLYP", "program": "our DFT code", "values": {"formation energy": -0.906}, "volume_above_measured_percent": 13.4, "vCPU_hours": 0.38, "longest_run": "Our DFT code, BLYP single point (22 atoms, 24 k-points, spin-polarised): 37 s on 4 vCPUs (AMD EPYC)"}, {"method": "PBE", "program": "VASP 6.6.1", "values": {"formation energy": -0.856}, "volume_above_measured_percent": 7.2}, {"method": "PBE", "program": "our DFT code", "values": {"formation energy": -0.859}, "volume_above_measured_percent": 7.2, "vCPU_hours": 0.44, "longest_run": "Our DFT code, PBE single point (22 atoms, 75 k-points): 45 s on 16 vCPUs (Intel Xeon)"}, {"method": "PBEsol", "program": "our DFT code", "values": {"formation energy": -0.854}, "volume_above_measured_percent": 1.6, "vCPU_hours": 0.47, "longest_run": "Our DFT code, PBEsol single point with band energies (22 atoms, 24 k-points, bands at 54 k-points): 52 s on 16 vCPUs (Intel Xeon)"}, {"method": "PBEsol", "program": "VASP 6.6.1", "values": {"formation energy": -0.852}, "volume_above_measured_percent": 1.7}, {"method": "revPBE", "program": "our DFT code", "values": {"formation energy": -0.834}, "volume_above_measured_percent": 12.5, "vCPU_hours": 0.32, "longest_run": "Our DFT code, revPBE relaxation (22 atoms, 15 k-points, 7 steps): 38 s on 4 vCPUs (AMD EPYC)"}, {"method": "RPBE", "program": "our DFT code", "values": {"formation energy": -0.836}, "volume_above_measured_percent": 13.5, "vCPU_hours": 0.47, "longest_run": "Our DFT code, RPBE single point with band energies (22 atoms, 18 k-points, bands at 50 k-points): 44 s on 16 vCPUs (AMD EPYC)"}], "GGAs with dispersion forces": [{"method": "BEEF-vdW", "program": "VASP 6.6.1", "values": {"formation energy": -0.885}, "volume_above_measured_percent": 7.0}, {"method": "optB86b-vdW", "program": "VASP 6.6.1", "values": {"formation energy": -0.884}, "volume_above_measured_percent": 1.3}, {"method": "optB88-vdW", "program": "VASP 6.6.1", "values": {"formation energy": -0.915}, "volume_above_measured_percent": 2.3}, {"method": "PBE+D3", "program": "our DFT code", "values": {"formation energy": -0.884}, "volume_above_measured_percent": -0.8, "vCPU_hours": 0.34, "longest_run": "Our DFT code, PBE+D3 single point (22 atoms, 72 k-points): 45 s on 4 vCPUs (AMD EPYC)"}, {"method": "rev-vdW-DF2", "program": "VASP 6.6.1", "values": {"formation energy": -0.88}, "volume_above_measured_percent": 1.9}, {"method": "revPBE+D3", "program": "our DFT code", "values": {"formation energy": -0.902}, "volume_above_measured_percent": -3.1, "vCPU_hours": 0.33, "longest_run": "Our DFT code, revPBE+D3 single point (22 atoms, 72 k-points): 46 s on 4 vCPUs (AMD EPYC)"}, {"method": "rVV10", "program": "VASP 6.6.1", "values": {"formation energy": -0.877}, "volume_above_measured_percent": 2.5}, {"method": "vdW-DF-cx", "program": "VASP 6.6.1", "values": {"formation energy": -0.869}, "volume_above_measured_percent": 1.5}, {"method": "vdW-DF2", "program": "VASP 6.6.1", "values": {"formation energy": -0.935}, "volume_above_measured_percent": 9.1}, {"method": "vdW-DF3-opt2", "program": "VASP 6.6.1", "values": {"formation energy": -0.877}, "volume_above_measured_percent": 0.7}], "meta-GGAs": [{"method": "LAK", "program": "VASP 6.6.1", "values": {"formation energy": -1.084}, "volume_above_measured_percent": 3.7}, {"method": "MS2", "program": "VASP 6.6.1", "values": {"formation energy": -0.918}, "volume_above_measured_percent": 3.0}, {"method": "revTPSS", "program": "VASP 6.6.1", "notes": ["In our tests this functional took one or more elements, which it isn't run on, to energies that seem too low by over 0.1 eV per atom. A compound could do the same."], "values": {"formation energy": -0.891}, "volume_above_measured_percent": 4.9}, {"method": "r²SCAN", "program": "our DFT code", "values": {"formation energy": -1.029, "cohesive energy": 3.7}, "volume_above_measured_percent": 3.4, "vCPU_hours": 0.52, "longest_run": "Our DFT code, r²SCAN single point with band energies (22 atoms, 24 k-points, bands at 50 k-points): 26 s on 16 vCPUs (Intel Xeon)"}, {"method": "r²SCAN", "program": "VASP 6.6.1", "values": {"formation energy": -1.034, "cohesive energy": 3.69}, "volume_above_measured_percent": 3.0}, {"method": "r²SCAN", "program": "ABINIT 10.8.3", "values": {"formation energy": -1.032}, "volume_above_measured_percent": 3.6}, {"method": "r²SCAN+D3", "program": "our DFT code", "values": {"formation energy": -1.035}, "volume_above_measured_percent": 0.0, "vCPU_hours": 0.43, "longest_run": "Our DFT code, r²SCAN+D3 single point with band energies (22 atoms, 24 k-points, bands at 5 k-points): 34 s on 4 vCPUs (AMD EPYC)"}, {"method": "r²SCAN+D4", "program": "our DFT code", "values": {"formation energy": -1.032}, "volume_above_measured_percent": 1.4, "vCPU_hours": 0.48, "longest_run": "Our DFT code, r²SCAN+D4 single point with band energies (22 atoms, 24 k-points, bands at 5 k-points): 32 s on 4 vCPUs (AMD EPYC)"}, {"method": "r²SCAN+rVV10", "program": "our DFT code", "values": {"formation energy": -1.02, "cohesive energy": 3.82}, "volume_above_measured_percent": 0.4, "vCPU_hours": 0.49, "longest_run": "Our DFT code, r²SCAN+rVV10 single point with band energies (22 atoms, 24 k-points, bands at 54 k-points): 25 s on 16 vCPUs (Intel Xeon)"}, {"method": "SCAN", "program": "VASP 6.6.1", "values": {"formation energy": -1.022}, "volume_above_measured_percent": 1.9}], "hybrid functionals": [{"method": "B3LYP", "program": "our DFT code", "values": {"formation energy": -1.017}, "volume_above_measured_percent": 9.3, "vCPU_hours": 1.3, "longest_run": "Our DFT code, B3LYP relaxation (22 atoms, 15 k-points, 7 steps): 98 s on 16 vCPUs (Intel Xeon)"}, {"method": "HSE06", "program": "our DFT code", "values": {"formation energy": -0.969}, "volume_above_measured_percent": 4.7, "vCPU_hours": 1.3, "longest_run": "Our DFT code, HSE06 relaxation (22 atoms, 15 k-points, 6 steps): 85 s on 16 vCPUs (AMD EPYC)"}, {"method": "HSE06", "program": "VASP 6.6.1", "values": {"formation energy": -0.966}, "volume_above_measured_percent": 4.9}, {"method": "HSE06+D3", "program": "our DFT code", "values": {"formation energy": -0.993}, "volume_above_measured_percent": -4.0, "vCPU_hours": 1.4, "longest_run": "Our DFT code, r²SCAN+rVV10 single point with band energies (22 atoms, 24 k-points, bands at 54 k-points): 69 s on 16 vCPUs (Intel Xeon)"}, {"method": "HSEsol", "program": "our DFT code", "values": {"formation energy": -0.97}, "volume_above_measured_percent": 1.1, "vCPU_hours": 3.1, "longest_run": "Our DFT code, HSEsol relaxation (22 atoms, 15 k-points, 4 steps): 7.0 min on 16 vCPUs (AMD EPYC)"}, {"method": "PBE0", "program": "our DFT code", "values": {"formation energy": -0.983}, "volume_above_measured_percent": 4.5, "vCPU_hours": 2.1, "longest_run": "Our DFT code, PBE0 single point with band energies (22 atoms, 24 k-points, bands at 2 k-points): 1.9 min on 32 vCPUs (Intel Xeon)"}, {"method": "r²SCAN0", "program": "our DFT code", "values": {"formation energy": -1.091}, "volume_above_measured_percent": 2.4, "vCPU_hours": 1.2, "longest_run": "Our DFT code, r²SCAN0 relaxation (22 atoms, 15 k-points, 6 steps): 1.7 min on 16 vCPUs (AMD EPYC)"}, {"method": "r²SCANh", "program": "our DFT code", "values": {"formation energy": -1.055}, "volume_above_measured_percent": 3.0, "vCPU_hours": 1.2, "longest_run": "Our DFT code, r²SCANh relaxation (22 atoms, 15 k-points, 6 steps): 72 s on 16 vCPUs (Intel Xeon)"}]}, "without_a_value": [{"methods": ["AM05 in VASP"], "why": "It ran, and gave no value of this that we count. Its report says: Elemental S couldn't be calculated in AM05, so there is no formation energy."}, {"methods": ["r²SCAN-L in VASP"], "why": "Our set-up doesn't run it."}, {"methods": ["OFR2 in VASP"], "why": "Our set-up doesn't run it."}], "notes_on_the_results": {"notes_on_several_methods": [{"methods": ["PBE+D3", "revPBE+D3", "rVV10", "r²SCAN+D3", "r²SCAN+D4", "HSE06+D3"], "note": "Its formation energy is from bcc Na (space group Im-3m), fcc In (space group Fm-3m, not its usual form), Si (space group Fd-3m) and orthorhombic S₈ (space group Fddd)."}]}}